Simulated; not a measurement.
{"formula": "Ca2Si2O5(OH)2·H2O", "space_group": "Fdd2", "property": "orbital make-up of the electronic states", "method": {"name": "r²SCAN, with Löwdin's projections of the states", "program": "our DFT code", "known_error": "In our tests on 61 crystals, our DFT code and VASP agreed within 0.05 eV on a centre and 1 point on a share nine times in ten, but another choice of orbitals often changes a share by 10 to 60% of itself, and typically moves a centre by 0.1 eV, or by 0.3 for an early metal's d and 0.7 for a metal's p."}, "notes": ["Our DFT code projects the states on free atoms' orbitals, made orthogonal by Löwdin's method, and our own script averages over energy, so counts and shares are approximate.", "A shell's centre is the mean energy of the middle 80% of its filled states, over all its element's atoms, and its marks are the means around their 10% and 90% points. Its count includes its share of the bonds, so a formally empty shell has one too.", "What a shell has below the lowest energy that is counted, as in the 2s bands of N, O and F, is left out, so its count can be short.", "Energies are from the valence-band top, and states are counted down to −12 eV. A shell may have gaps between its marks, so its centre is a mean and needn't be a level. Weight in a distant band can pull a mark far out, and the centre too.", "The shares of the highest filled and the lowest empty state are means over any states that are degenerate with them. Those within 0.3 eV can differ, since a flatter band nearby can outweigh that state.", "The empty d shell of Ca is projected on for the shares, and not for the counts.", "The d shell of Ca is wide enough to take in part of the neighbours' states, so its weight in the filled states can be too high.", "The remaining notes are on the crystal's structure and ground state.", "The gap in r²SCAN is typically 20 to 30% too narrow, by our tests."], "caution": "Some of these results are doubtful; see the notes after them.", "values": {"filled_shells": {"H 1s": {"electrons_per_atom": 0.4, "centre_eV": -6.22, "lower_mark_eV": -7.1, "upper_mark_eV": -3.5}, "Si 3p": {"electrons_per_atom": 0.9, "centre_eV": -3.86, "lower_mark_eV": -7.0, "upper_mark_eV": -1.4}, "O 2p": {"electrons_per_atom": 5.2, "centre_eV": -2.32, "lower_mark_eV": -6.0, "upper_mark_eV": -0.4}}, "shares_within_0.3_eV_of_the_valence_band_top_percent": {"O 2p": 96, "Ca 3d": 2, "the rest": 2}, "shares_within_0.3_eV_of_the_conduction_band_bottom_percent": {"H 1s": 10, "O 2p": 3, "Ca 3d": 1, "Si 3p": 1, "the rest": 85}, "shares_of_the_highest_filled_state_percent": {"O 2p": 98, "Ca 3d": 1, "the rest": 1}, "shares_of_the_lowest_empty_state_percent": {"H 1s": 10, "O 2p": 1, "Ca 3d": 1, "the rest": 87}}, "structure": {"cell": {"a": 11.066, "b": 19.787, "c": 5.991}, "sites": [["Ca", "16b", 0.0895, 0.1743, 0], ["H", "16b", -0.0021, 0.1826, 0.4824], ["H", "16b", 0.047, 0.0294, 0.075], ["Si", "16b", 0.09, 0.0662, 0.4975], ["O", "8a", 0, 0, 0.4988], ["O", "8a", 0, 0, 0.9733], ["O", "16b", 0.0331, 0.124, 0.653], ["O", "16b", 0.0334, 0.2859, 0.8621], ["O", "16b", 0.1217, 0.0877, 0.2476]], "relaxed_in": "r²SCAN", "starting_structure": "a measured one from the Crystallography Open Database"}, "ground_state": {"method": "r²SCAN", "program": "our DFT code", "energy_above_hull_meV_per_atom": 0, "magnetic_order": "none"}, "notes_on_the_results": {"notes": ["The rest of the states lies in shells that aren't named, such as most elements' outer s, or in no orbital, as between the atoms. At the conduction-band bottom it is so large that the named shells are a poor description. Most metals' empty p shells aren't projected on, so their neighbours' counts and shares take in part of that weight."]}, "run_times": {"this_property": ["Our DFT code, r²SCAN single point with density of states, 2 runs (32 atoms, 5×5×5 k-mesh, 11×11×11 k-mesh for the density of states): 2.0 min each on 16 vCPUs (AMD EPYC).", "Of these, the runs added for the analysis of the shells (methods run: r²SCAN) used 33 vCPU-minutes.", "Of these, the runs added for the analysis of the band edges (methods run: r²SCAN) used 32 vCPU-minutes.", "A calculation may also rest on runs that weren't added for it."]}}